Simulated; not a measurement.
{"material": "CuZn(110) on LiYF₄(112) (scheelite structure)", "family": "metal films on oxides and halides", "design": {"metal": "CuZn(110)", "substrate": "LiYF4(112)"}, "interface": "CuZn(110) on LiYF₄(112) (scheelite structure)", "metal_structure": "caesium chloride", "model": "A clean film on a clean face, at 0 K. It is strained to a common cell with at least six of its atoms to a layer, and never to a smaller one or a multiple of that, even where the two lattices match, so it usually meets the face at many different sites. The work of adhesion is the work to part them, or twice the metal's surface energy if that is less. The contact angle follows from it by the Young–Dupré equation.", "method": "r²SCAN+rVV10 with PAW at 450 eV, in the DFT code. The learned potential PET-MAD searched for the face's reconstruction and the film's placing, and DFT relaxed the lowest that it found, with the ceramic's lower half held and the film's outer layers rigid. There is no dipole correction. Each material's crystal and surface energy, and an insulator's band edges, were calculated once beforehand, and aren't among this design's timed runs.", "check_against_measurements": {"summary": "The work of adhesion was compared with published wetting, mostly read at second hand (Harding 1970, Ogino 1973, Li 1992, Gladkikh 2015, and others). Nearly all is of liquid drops, whose works were divided by 0.78, the median ratio of the liquids' measured tensions to the calculated surface energies. On 46 pairs, changes were 0.73 J/m² off, against 0.84 for predicting none, but changes of substrate alone were no better than predicting none, and Fe, Co and Ni on silica came out about 1 J/m² too low. So the least change is supported only for a change of metal. A single contact angle, fitted to all pairs, does better, at 0.60. Pairs that reacted in the laboratory were left out, though some are allowed here, such as Ti on MgO. The angle was not scored, and the height and the barrier are unchecked. Three pairs that were found later, on Y₂O₃ and BaTiO₃, were missed by 0.4 to 0.6 J/m², and leave those figures nearly as they are. Only 16 of the listed crystals were compared, so the rest are unchecked, as are films of Sb, Bi and compounds.", "properties": {"work of adhesion": {"bar": "missed, with an error in a change of 0.73 J/m² where at most 0.45 was allowed, and 73% of signs right where 80% were needed", "least_change_taken_as_resolved": "0.8 J/m²"}}, "failed": {"a work of adhesion's change between two substrates": "an error in a change of 0.68 J/m², against a bar of 0.45 and 0.60 for predicting no change"}}, "warnings": ["The film is perfectly ordered, and none of its elements is let gather at a face. Its contact angle is only formal."], "work_of_adhesion_J_per_m2": 0.39, "work_to_part_J_per_m2": 0.39, "work_to_part_before_sides_relax_J_per_m2": 0.48, "work_to_part_by_PET_MAD_J_per_m2": 0.27, "given_back_as_sides_relax_J_per_m2": {"film": 0.03, "ceramic": 0.06}, "contact_angle_degrees": 139, "metal_surface_energy_J_per_m2": 1.61, "ceramic_surface_energy_mean_of_both_faces_J_per_m2": 0.75, "first_layer_above_highest_ceramic_atom_angstrom": 2.22, "first_layer_to_nearest_ceramic_atom": {"Cu–F": {"least_angstrom": 2.5, "mean_angstrom": 3.04, "film_atoms": 8, "film_atoms_near_the_least": 3, "near_means_within_angstrom": 0.35}, "Cu–Li": {"least_angstrom": 3.59, "mean_angstrom": 4.04, "film_atoms": 8, "film_atoms_near_the_least": 5, "near_means_within_angstrom": 0.35}, "Cu–Y": {"least_angstrom": 3.51, "mean_angstrom": 4.04, "film_atoms": 8, "film_atoms_near_the_least": 3, "near_means_within_angstrom": 0.35}, "Zn–F": {"least_angstrom": 2.25, "mean_angstrom": 2.8, "film_atoms": 8, "film_atoms_near_the_least": 3, "near_means_within_angstrom": 0.35}, "Zn–Li": {"least_angstrom": 3.41, "mean_angstrom": 3.86, "film_atoms": 8, "film_atoms_near_the_least": 5, "near_means_within_angstrom": 0.35}, "Zn–Y": {"least_angstrom": 3.46, "mean_angstrom": 3.9, "film_atoms": 8, "film_atoms_near_the_least": 5, "near_means_within_angstrom": 0.35}}, "in_the_top_angstrom_of_a_cell_of_the_bare_face": "4 F", "area_angstrom2": 93.8, "film_principal_strains": [0.0283, -0.0449], "angle_as_laid_between_film_shortest_in_plane_bond_and_face_shortest_repeat_degrees": 20.5, "k_mesh": [3, 3, 1], "electron_barrier_with_HSE06_edges_eV": 4.04, "ceramic_HSE06_gap_on_its_mesh_eV": 10.41, "barrier_range_over_the_middle_atoms_eV": 0.63, "barrier_definition": "The bulk's HSE06 conduction edge, lined up on the electrostatic potential at the slab's middle atoms, less the slab's r²SCAN+rVV10 Fermi level. The range is the span of those atoms' line-ups. That span is between single sites of a thin, relaxed slab, and isn't the mean's error. In 173 test designs the innermost atoms alone moved the mean by at most about 0.25 eV.", "bulk_HSE06_and_r2SCAN_edges_seconds_on_16_CPUs": 134, "crystals": ["LiYF₄ is indexed in I41/a, with a = 5.135 Å, c = 10.692 Å, as DFT relaxed it. It started from the Crystallography Open Database's entry 2001129, which PET-MAD relaxed first.", "CuZn is indexed in Pm-3m, with a = 2.906 Å, as DFT relaxed it. It started from the Crystallography Open Database's entry 9008814, which PET-MAD relaxed first."], "structure_relaxed_by_PET_MAD": {"cell_angstrom": [[-7.261, 6.462, 0.0], [-7.261, -6.462, 0.0], [0.0, 0.0, 27.85]], "elements": ["F", "F", "F", "F", "F", "F", "F", "F", "Li", "Li", "Li", "Li", "Y", "Y", "Y", "Y", "F", "F", "F", "F", "F", "F", "F", "F", "F", "F", "F", "F", "F", "F", "F", "F", "Li", "Li", "Li", "Li", "Y", "Y", "Y", "Y", "F", "F", "F", "F", "F", "F", "F", "F", "F", "F", "F", "F", "F", "F", "F", "F", "Li", "Li", "Li", "Li", "Y", "Y", "Y", "Y", "F", "F", "F", "F", "F", "F", "F", "F", "Zn", "Zn", "Zn", "Zn", "Zn", "Zn", "Zn", "Zn", "Cu", "Cu", "Cu", "Cu", "Cu", "Cu", "Cu", "Cu", "Zn", "Zn", "Zn", "Zn", "Zn", "Zn", "Zn", "Zn", "Cu", "Cu", "Cu", "Cu", "Cu", "Cu", "Cu", "Cu", "Zn", "Zn", "Zn", "Zn", "Zn", "Zn", "Zn", "Zn", "Cu", "Cu", "Cu", "Cu", "Cu", "Cu", "Cu", "Cu", "Zn", "Zn", "Zn", "Zn", "Zn", "Zn", "Zn", "Zn", "Cu", "Cu", "Cu", "Cu", "Cu", "Cu", "Cu", "Cu"], "positions_angstrom": [[-1.198, 0.809, 5.5], [-8.459, 0.809, 5.5], [-5.635, 1.029, 5.938], [-12.896, 1.029, 5.938], [-10.982, -1.295, 5.834], [-3.721, -1.295, 5.834], [-7.106, 4.51, 6.214], [-7.106, -1.952, 6.214], [-12.624, -0.77, 6.499], [-5.363, -0.77, 6.499], [-3.734, 2.269, 6.659], [-10.995, 2.269, 6.659], [-9.093, -0.933, 6.69], [-1.832, -0.933, 6.69], [-7.234, -4.217, 6.705], [-7.234, 2.245, 6.705], [-9.295, -3.234, 6.669], [-9.295, 3.228, 6.669], [-5.236, 2.961, 7.533], [-5.236, -3.502, 7.533], [-3.098, 0.779, 7.56], [-10.359, 0.779, 7.56], [-7.612, -6.054, 7.892], [-7.612, 0.409, 7.892], [-12.287, -1.01, 8.483], [-5.026, -1.01, 8.483], [-9.491, -1.293, 8.842], [-2.23, -1.293, 8.842], [-7.491, -3.393, 8.804], [-7.491, 3.07, 8.804], [-3.422, 2.619, 9.544], [-10.683, 2.619, 9.544], [-9.077, -2.888, 9.684], [-9.077, 3.574, 9.684], [-7.261, -6.119, 9.683], [-7.261, 0.343, 9.683], [-5.446, 3.574, 9.684], [-5.446, -2.888, 9.684], [-3.631, 0.343, 9.683], [-10.892, 0.343, 9.683], [-5.654, 1.299, 9.862], [-12.917, 1.307, 9.845], [-1.603, 0.795, 10.637], [-8.858, 0.816, 10.603], [-6.838, 5.21, 10.557], [-6.871, -1.269, 10.517], [-11.313, -1.527, 10.9], [-4.083, -1.507, 10.918], [-8.712, -3.046, 11.529], [-8.694, 3.441, 11.512], [-5.932, 3.145, 11.844], [-5.962, -3.32, 11.837], [-3.856, 1.02, 11.915], [-11.129, 0.983, 11.889], [-7.035, 0.626, 12.683], [-7.057, -5.814, 12.749], [-5.429, 1.599, 12.704], [-12.655, 1.628, 12.75], [-10.94, -1.71, 12.783], [-3.658, -1.78, 12.773], [-9.122, -4.881, 12.747], [-9.126, 1.6, 12.703], [-7.258, -1.625, 12.638], [-7.228, 4.82, 12.688], [-9.27, -0.687, 13.011], [-2.017, -0.71, 13.049], [-12.567, -1.294, 13.592], [-5.321, -1.391, 13.638], [-3.328, 3.034, 13.567], [-10.617, 2.977, 13.48], [-7.813, -3.359, 13.891], [-7.775, 3.017, 13.861], [-13.368, -4.281, 16.076], [-16.966, -0.971, 15.958], [-17.961, 3.048, 15.765], [-14.309, -0.11, 16.036], [-15.192, 3.805, 16.022], [-11.531, 0.615, 16.044], [-19.704, -1.731, 15.811], [-16.131, -5.059, 16.144], [-21.609, -0.225, 16.157], [-17.937, -3.403, 16.089], [-18.759, 0.652, 16.182], [-15.153, -2.578, 16.157], [-16.205, 1.399, 16.237], [-12.498, -1.782, 16.102], [-13.278, 2.262, 16.239], [-9.719, -1.007, 16.167], [-20.198, 0.249, 18.21], [-16.572, -2.998, 18.183], [-17.488, 1.01, 18.294], [-13.821, -2.18, 18.211], [-14.754, 1.882, 18.224], [-11.134, -1.368, 18.195], [-19.237, -3.794, 18.258], [-22.911, -0.601, 18.256], [-14.742, -4.593, 18.208], [-18.395, -1.381, 18.088], [-19.242, 2.677, 18.165], [-15.653, -0.574, 18.221], [-16.635, 3.421, 18.073], [-12.945, 0.252, 18.191], [-21.038, -2.173, 18.075], [-17.468, -5.446, 18.252], [-13.4, -4.157, 20.295], [-17.03, -0.926, 20.295], [-17.938, 3.113, 20.295], [-14.308, -0.118, 20.295], [-15.215, 3.921, 20.295], [-11.584, 0.69, 20.295], [-19.753, -1.734, 20.295], [-16.123, -4.965, 20.295], [-21.569, -0.118, 20.295], [-17.938, -3.349, 20.295], [-18.846, 0.69, 20.295], [-15.215, -2.541, 20.295], [-16.123, 1.498, 20.295], [-12.492, -1.733, 20.295], [-13.4, 2.306, 20.295], [-9.769, -0.926, 20.295], [-20.207, 0.286, 22.35], [-16.577, -2.945, 22.35], [-17.484, 1.094, 22.35], [-13.854, -2.137, 22.35], [-14.761, 1.902, 22.35], [-11.131, -1.33, 22.35], [-19.3, -3.753, 22.35], [-22.93, -0.522, 22.35], [-14.761, -4.561, 22.35], [-18.392, -1.33, 22.35], [-19.3, 2.709, 22.35], [-15.669, -0.522, 22.35], [-16.577, 3.517, 22.35], [-12.946, 0.286, 22.35], [-21.115, -2.137, 22.35], [-17.484, -5.368, 22.35]]}, "structure_relaxed_by_DFT": {"cell_angstrom": [[-7.261, 6.462, 0.0], [-7.261, -6.462, 0.0], [0.0, 0.0, 27.85]], "elements": ["F", "F", "F", "F", "F", "F", "F", "F", "Li", "Li", "Li", "Li", "Y", "Y", "Y", "Y", "F", "F", "F", "F", "F", "F", "F", "F", "F", "F", "F", "F", "F", "F", "F", "F", "Li", "Li", "Li", "Li", "Y", "Y", "Y", "Y", "F", "F", "F", "F", "F", "F", "F", "F", "F", "F", "F", "F", "F", "F", "F", "F", "Li", "Li", "Li", "Li", "Y", "Y", "Y", "Y", "F", "F", "F", "F", "F", "F", "F", "F", "Zn", "Zn", "Zn", "Zn", "Zn", "Zn", "Zn", "Zn", "Cu", "Cu", "Cu", "Cu", "Cu", "Cu", "Cu", "Cu", "Zn", "Zn", "Zn", "Zn", "Zn", "Zn", "Zn", "Zn", "Cu", "Cu", "Cu", "Cu", "Cu", "Cu", "Cu", "Cu", "Zn", "Zn", "Zn", "Zn", "Zn", "Zn", "Zn", "Zn", "Cu", "Cu", "Cu", "Cu", "Cu", "Cu", "Cu", "Cu", "Zn", "Zn", "Zn", "Zn", "Zn", "Zn", "Zn", "Zn", "Cu", "Cu", "Cu", "Cu", "Cu", "Cu", "Cu", "Cu"], "positions_angstrom": [[-1.198, 0.809, 5.5], [-8.459, 0.809, 5.5], [-5.635, 1.029, 5.938], [-12.896, 1.029, 5.938], [-10.982, -1.295, 5.834], [-3.721, -1.295, 5.834], [-7.106, 4.51, 6.214], [-7.106, -1.952, 6.214], [-12.624, -0.77, 6.499], [-5.363, -0.77, 6.499], [-3.734, 2.269, 6.659], [-10.995, 2.269, 6.659], [-9.093, -0.933, 6.69], [-1.832, -0.933, 6.69], [-7.234, -4.217, 6.705], [-7.234, 2.245, 6.705], [-9.295, -3.234, 6.669], [-9.295, 3.228, 6.669], [-5.236, 2.961, 7.533], [-5.236, -3.502, 7.533], [-3.098, 0.779, 7.56], [-10.359, 0.779, 7.56], [-7.612, -6.054, 7.892], [-7.612, 0.409, 7.892], [-12.287, -1.01, 8.483], [-5.026, -1.01, 8.483], [-9.491, -1.293, 8.842], [-2.23, -1.293, 8.842], [-7.491, -3.393, 8.804], [-7.491, 3.07, 8.804], [-3.422, 2.619, 9.544], [-10.683, 2.619, 9.544], [-9.077, -2.888, 9.684], [-9.077, 3.574, 9.684], [-7.261, -6.119, 9.683], [-7.261, 0.343, 9.683], [-5.446, 3.574, 9.684], [-5.446, -2.888, 9.684], [-3.631, 0.343, 9.683], [-10.892, 0.343, 9.683], [-5.652, 1.301, 9.812], [-12.916, 1.309, 9.798], [-1.612, 0.804, 10.606], [-8.859, 0.826, 10.568], [-6.837, 5.208, 10.532], [-6.871, -1.273, 10.498], [-11.297, -1.537, 10.869], [-4.081, -1.507, 10.899], [-8.704, -3.052, 11.506], [-8.677, 3.436, 11.476], [-5.928, 3.14, 11.821], [-5.957, -3.324, 11.812], [-3.867, 1.019, 11.888], [-11.13, 0.971, 11.848], [-7.031, 0.629, 12.638], [-7.072, -5.791, 12.69], [-5.416, 1.622, 12.75], [-12.634, 1.633, 12.769], [-10.931, -1.702, 12.77], [-3.665, -1.77, 12.774], [-9.129, -4.875, 12.743], [-9.123, 1.607, 12.685], [-7.254, -1.625, 12.631], [-7.228, 4.832, 12.674], [-9.263, -0.682, 12.951], [-2.017, -0.702, 12.992], [-12.558, -1.217, 13.464], [-5.324, -1.376, 13.602], [-3.346, 3.028, 13.536], [-10.646, 2.963, 13.39], [-7.816, -3.357, 13.867], [-7.781, 3.027, 13.822], [-13.363, -4.274, 16.077], [-16.969, -0.979, 15.986], [-17.957, 3.057, 15.785], [-14.311, -0.125, 16.044], [-15.19, 3.815, 16.019], [-11.539, 0.613, 16.039], [-19.724, -1.726, 15.822], [-16.151, -5.054, 16.132], [-21.606, -0.201, 16.199], [-17.96, -3.401, 16.128], [-18.76, 0.654, 16.178], [-15.149, -2.585, 16.169], [-16.202, 1.398, 16.24], [-12.505, -1.792, 16.162], [-13.292, 2.257, 16.238], [-9.72, -1.0, 16.171], [-20.186, 0.253, 18.206], [-16.57, -3.0, 18.177], [-17.49, 1.005, 18.282], [-13.832, -2.194, 18.222], [-14.754, 1.877, 18.209], [-11.121, -1.364, 18.194], [-19.249, -3.804, 18.254], [-22.916, -0.605, 18.257], [-14.75, -4.609, 18.187], [-18.397, -1.39, 18.083], [-19.238, 2.68, 18.156], [-15.652, -0.572, 18.213], [-16.627, 3.423, 18.066], [-12.944, 0.241, 18.182], [-21.044, -2.176, 18.081], [-17.472, -5.446, 18.242], [-13.4, -4.157, 20.281], [-17.031, -0.926, 20.281], [-17.938, 3.113, 20.281], [-14.308, -0.118, 20.281], [-15.215, 3.921, 20.281], [-11.585, 0.69, 20.281], [-19.754, -1.734, 20.281], [-16.123, -4.965, 20.281], [-21.569, -0.118, 20.281], [-17.938, -3.349, 20.281], [-18.846, 0.69, 20.281], [-15.215, -2.541, 20.281], [-16.123, 1.498, 20.281], [-12.492, -1.734, 20.281], [-13.4, 2.305, 20.281], [-9.769, -0.926, 20.281], [-20.208, 0.286, 22.336], [-16.577, -2.945, 22.336], [-17.484, 1.094, 22.336], [-13.854, -2.137, 22.336], [-14.762, 1.902, 22.336], [-11.131, -1.33, 22.336], [-19.3, -3.753, 22.336], [-22.93, -0.522, 22.336], [-14.762, -4.561, 22.336], [-18.392, -1.33, 22.336], [-19.3, 2.709, 22.336], [-15.669, -0.522, 22.336], [-16.577, 3.517, 22.336], [-12.946, 0.286, 22.336], [-21.115, -2.138, 22.336], [-17.484, -5.369, 22.336]]}, "run_times": ["search of a film's placings with PET-MAD (136 atoms): 143 s on 16 vCPUs (AMD EPYC).", "r²SCAN+rVV10 relaxation of a slab, 5 runs (64 to 136 atoms): 55 to 217 s each on 16 vCPUs (AMD EPYC, Intel Xeon).", "r²SCAN+rVV10 levels of a slab (136 atoms): 106 s on 16 vCPUs (AMD EPYC)."]}